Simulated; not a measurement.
{"formula": "RhCu6", "space_group": "R-3m", "property": "relaxed structure and formation energy", "method": {"name": "r²SCAN", "program": "dft", "known_error": "On alloys and other crystals with few anions or none in our tests, it missed measured formation enthalpies by 0.05 eV per atom and volumes by 1.5% on average. Its competing phases and elements may have used any of our builds. Put on one zero, their energies agreed within 0.13 meV per atom in nine of ten, but about one magnetic run in fifty ended in another state."}, "notes": ["A learned potential took the relaxation's first steps, and DFT finished it. No distortion of lower symmetry was looked for, except any that an order of spins or orbitals brings, so the crystal may be unstable against one.", "The hull is built from a list of measured and predicted phases of these elements, in the same method. Most of those were relaxed by a learned potential and then loosely by DFT, which in a few left the potential's cell as it was.", "In our tests the cohesive energies of 22 transition metals missed by 0.4 eV per atom on average, and a compound carries its elements' errors in proportion.", "The states at the Fermi level are averaged over about 0.1 eV.", "A label such as Cu1 counts that element's sites, in the structure's order.", "The formation energy is relative to fcc Rh and fcc Cu.", "Our list of phases has no other structure of this formula, so none was compared."], "caution": "Some of these results are doubtful; see the notes after them.", "structure": {"cell": {"a": 4.064, "c": 17.449}, "sites": [["Rh", "3a", 0, 0, 0], ["Cu", "6c", 0, 0, 0.1441], ["Cu", "6c", 0, 0, 0.2815], ["Cu", "6c", 0, 0, 0.4269]], "relaxed_in": "r²SCAN", "before_relaxation": {"source": "a calculated one from the Alexandria database", "space_group": "R-3m", "cell": {"a": 4.121, "c": 17.68}, "sites": [["Rh", "3a", 0, 0, 0], ["Cu", "6c", 0, 0, 0.144], ["Cu", "6c", 0, 0, 0.2816], ["Cu", "6c", 0, 0, 0.4268]]}}, "values": {"formation_energy_eV_per_atom": 0.038, "energy_above_hull_meV_per_atom": 38, "cohesive_energy_eV_per_atom": 4.08, "band_gap_eV": 0.0, "states_at_fermi_level_per_eV_per_atom": 0.31, "unenhanced_sommerfeld_coefficient_mJ_per_K2_per_mol_of_atoms": 0.74, "density_g_per_cm3": 9.67, "volume_Å3_per_atom": 11.88, "magnetic_order": "none", "dimensions_of_bonding": 3, "is_polar": false, "nearest_neighbours_Å": {"Cu–Cu": 2.4, "Rh–Cu": 2.51}, "neighbours": {"Rh": "14 Cu (8 at 2.51 and 6 at 2.86 Å)", "Cu1": "13 Cu (7 at 2.40 to 2.51 and 6 at 2.85 to 2.88 Å) and 1 Rh at 2.51 Å", "Cu2": "8 Cu (5 at 2.40 to 2.54 and 3 at 2.85 Å) and 3 Rh at 2.51 Å", "Cu3": "11 Cu (8 at 2.46 to 2.55 and 3 at 2.88 Å) and 3 Rh at 2.86 Å"}, "lowest_mixture_of_other_formulas": [{"formula": "Cu", "share_of_atoms": 0.857}, {"formula": "Rh", "share_of_atoms": 0.143}], "energy_above_that_mixture_meV_per_atom": 38}, "notes_on_the_results": {"notes": ["In a separate calculation of its elastic constants at 0 K, a strain lowered the structure's energy, so it came out mechanically unstable. These values are for it undistorted.", "The relaxed crystal is itself among the listed phases, one from Alexandria.", "No lower state came from starting with parallel or opposed spins."]}, "run_times": {"relaxation_and_ground_state": ["The learned potential PET-MAD, first guess at the structure, which DFT may not use (7 atoms): 13 s on 4 vCPUs (AMD EPYC).", "r²SCAN single point, 7 runs: from 8 s (7 atoms, 392 k-points, spin-polarised, light settings) to 16 s (14 atoms, 196 k-points, spin-polarised, light settings) on 4 vCPUs (AMD EPYC), summing to 76 s.", "r²SCAN single point, 2 runs (14 atoms, 196 k-points, spin-polarised, light settings): 13 s each on 16 vCPUs (AMD EPYC).", "r²SCAN relaxation (7 atoms, 500 k-points, 6 steps): 15 s on 4 vCPUs (AMD EPYC).", "r²SCAN single point with band energies (7 atoms, 675 k-points, bands at 264 k-points): 18 s on 4 vCPUs (AMD EPYC).", "Together these used 15 vCPU-minutes."]}}